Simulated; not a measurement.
{"material": "amorphous SiO₂/largely crystalline HfO₂ with an oxide layer of 75% Ta and 25% Li", "family": "dipole layers between amorphous silica and largely crystalline hafnia", "design": {"dopant": "Li", "codopant": "Ta", "share": 75}, "added_cations_1e14_per_cm2": {"Li": 1.81, "Ta": 5.44}, "method": "Learned potentials made this structure. NEP89 quenched the two films, and PET-MAD relaxed them, and then, with every mass set to 25 u, melted the middle of the stack at 5000 K, held it at 3200 K for 4.5 ps, cooled it to 1400 K in 9 ps and then to 100 K, and relaxed it. r²SCAN at 500 eV (PAW, Γ point, dipole correction) then relaxed it for up to 12 steps, towards 0.12 eV/Å. Atoms tagged 0 stayed where the potentials put them, and those tagged 2 moved as one body. The undoped stacks' and crystalline oxides' values were calculated beforehand in the DFT code, with the same PAW files. A threshold shift is the vacuum step of a blank, which is the same stack with a layer of HfO₂, less this stack's.", "check_against_measurements": "This method missed its check: for six elements, differences between mean shifts were 0.32 V off, where 0.25 was allowed and predicting no change gives 0.44. That supports a large change's direction, and not its size. The other quantities are unchecked. No measured shift was compared for Li.", "limits": "There is no silicon channel, gate metal or fixed charge, and the layer was put at the interface by hand. The potentials have no explicit long-range electrostatics. PET-MAD's energies favour large dipoles more than r²SCAN's do, so it probably exaggerates differences between layers. The slab's free faces can set its gap. The melt's height is fixed by an assumed volume for each oxide, which the added thickness mostly repeats.", "note": "This is one small glass. Its step scatters from glass to glass by 0.6 to 1.2 V, depending on the layer, so only the mean of many is a prediction. A state's shares are as the DFT code divides it among the atoms, and another division would give other shares.", "zero_of_the_shifts": "The blank only adds HfO₂ to HfO₂, which should shift nothing, yet its vacuum step lies 0.26 ± 0.05 V from that of the stack with no layer, for an unknown cause. So the zero of these shifts is unsure by about that much, and those from the blank were mostly more negative than the measured ones.", "threshold_shift_of_all_cells_V": {"mean": -0.517, "standard_error": 0.08, "cells": 126, "mean_from_the_stack_with_no_layer": -0.257}, "r2SCAN": {"vacuum_step_hafnia_less_silica_eV": -1.494, "slab_gap_eV": 4.257, "highest_filled_state_shares": {"O": 0.96, "Si": 0.02, "Hf": 0.01, "Ta": 0.01, "Li": 0.0}, "lowest_empty_state_shares": {"O": 0.36, "Si": 0.0, "Hf": 0.09, "Ta": 0.54, "Li": 0.0}, "threshold_shift_V": -0.007, "largest_force_left_eV_per_angstrom": 0.075, "dopants": {"Li": {"effective_coordination_number": 3.06, "oxygen_bond_angstrom": 1.941, "share_of_its_oxygens_on_Si": 0.0, "share_of_its_oxygens_on_Hf": 0.25}, "Ta": {"effective_coordination_number": 4.71, "oxygen_bond_angstrom": 1.925, "share_of_its_oxygens_on_Si": 0.17, "share_of_its_oxygens_on_Hf": 0.46}}, "Si_O_Si_bridges": 46, "oxygens_on_one_Si": 4, "O_O_bonds": 0}, "structure_from_the_learned_potentials": {"cell_angstrom": [10.5, 10.5, 29.0], "elements": "O Si O O O O Si O O O Si O O O Si O O Si O Si O Si O O O Si O Si Si O Si Si O O O O Si O O O O O Si O O O O O Si Si Si Si O O O O O O O O Si O O Si Si Si O O Si O Si O O Hf O Hf Hf Hf Hf O Hf O Hf Hf O O Hf O Hf O Hf O Hf O O Hf O O O Hf O Hf O O O O O O O O O O Hf O O O O O O O O O O O Hf Hf Hf O Hf O O Hf O O O O Hf O Hf O Hf O O O Ta Ta Li O O O Ta O O O Ta Li Ta O Ta O O O O O O O O O", "tags": "010100001001101001000101011101000010001111011110110101011011111010010011112211221221121212112222111112212221122121222111122212211112121112222121111111111111111111111111", "positions_angstrom": [[2.121, 7.28, 5.115], [6.805, 9.118, 9.668], [10.264, 1.556, 7.85], [5.409, 3.976, 10.872], [2.691, 8.242, 7.604], [8.355, 8.876, 6.67], [4.831, 10.38, 5.999], [0.05, 10.174, 5.889], [6.94, 0.762, 12.136], [6.27, 8.581, 8.237], [0.687, 0.964, 6.626], [3.118, 8.816, 11.158], [1.357, 2.568, 9.844], [10.127, 7.461, 5.486], [1.759, 7.988, 11.239], [0.096, 8.623, 7.902], [5.405, 4.219, 6.265], [5.076, 5.383, 10.081], [1.073, 3.748, 7.455], [0.381, 2.865, 8.609], [3.674, 9.359, 5.42], [8.93, 3.854, 10.558], [3.021, 3.514, 5.592], [7.848, 8.059, 10.364], [0.8, 4.905, 5.131], [5.422, 4.063, 12.531], [6.702, 4.834, 13.092], [5.575, 0.985, 12.976], [0.868, 6.426, 5.699], [5.98, 6.474, 10.871], [1.425, 3.586, 5.88], [3.498, 0.993, 8.221], [4.831, 1.484, 5.525], [4.603, 10.494, 7.591], [7.501, 0.096, 9.613], [6.742, 6.724, 6.508], [9.913, 8.779, 6.44], [4.023, 2.496, 7.823], [3.408, 0.57, 9.758], [2.042, 3.955, 11.97], [9.405, 0.528, 11.272], [7.919, 7.01, 12.801], [6.857, 8.356, 6.752], [3.498, 5.638, 10.409], [1.959, 6.672, 12.213], [9.662, 3.801, 9.12], [8.359, 5.352, 10.741], [1.055, 6.288, 7.317], [2.879, 5.338, 11.896], [7.559, 6.694, 11.24], [1.317, 7.613, 8.207], [0.159, 0.096, 12.15], [0.813, 2.128, 5.476], [1.22, 1.341, 12.085], [2.126, 0.716, 7.369], [5.363, 2.586, 13.213], [4.27, 0.507, 12.137], [6.137, 9.443, 5.756], [7.872, 2.615, 10.565], [1.33, 7.403, 9.797], [4.073, 10.066, 10.856], [10.065, 3.446, 11.662], [4.114, 5.016, 12.904], [5.452, 5.758, 6.878], [7.912, 1.025, 10.882], [3.242, 7.932, 6.087], [4.287, 6.706, 6.271], [5.459, 9.355, 10.51], [4.372, 2.923, 6.28], [5.309, 5.519, 8.485], [1.05, 2.824, 11.426], [0.677, 9.088, 11.782], [4.305, 2.002, 19.89], [7.858, 5.976, 18.43], [2.478, 3.476, 21.864], [4.228, 4.89, 22.35], [4.139, 6.289, 17.662], [9.503, 3.23, 19.722], [4.228, 10.138, 22.363], [5.982, 6.002, 22.07], [5.96, 8.372, 19.73], [9.476, 3.473, 21.868], [0.728, 4.888, 22.35], [2.512, 8.463, 19.756], [2.251, 7.125, 18.104], [2.477, 0.75, 22.067], [9.48, 8.544, 19.793], [4.226, 8.764, 23.835], [0.698, 0.587, 18.432], [7.724, 3.515, 23.822], [4.274, 0.499, 18.415], [5.177, 4.328, 17.959], [9.478, 2.222, 23.452], [2.477, 8.724, 21.88], [4.224, 3.518, 23.821], [0.729, 10.136, 22.363], [7.665, 2.541, 15.648], [7.774, 7.405, 19.988], [9.564, 7.088, 18.169], [0.759, 5.952, 18.704], [2.458, 9.958, 18.43], [7.73, 4.888, 22.353], [0.727, 6.322, 23.881], [7.814, 9.94, 20.258], [4.228, 1.079, 23.88], [5.975, 3.478, 21.866], [5.975, 8.726, 21.88], [0.669, 4.643, 20.269], [7.728, 4.693, 20.041], [0.728, 1.078, 23.882], [0.73, 3.517, 23.82], [9.383, 9.864, 18.205], [2.478, 7.469, 23.459], [4.205, 4.506, 20.292], [7.733, 6.322, 23.883], [9.478, 0.745, 22.072], [5.98, 0.751, 22.069], [6.147, 6.886, 18.136], [5.87, 5.039, 15.478], [4.257, 10.5, 16.48], [0.625, 9.925, 20.172], [9.479, 6.0, 22.065], [9.476, 8.722, 21.878], [4.228, 6.324, 23.879], [5.856, 3.329, 19.686], [7.726, 10.136, 22.365], [5.978, 2.226, 23.45], [7.926, 6.942, 15.645], [2.598, 3.181, 19.827], [7.713, 2.155, 19.97], [0.739, 2.119, 19.834], [2.479, 2.227, 23.449], [4.27, 9.793, 20.193], [2.476, 6.003, 22.065], [4.331, 7.836, 16.467], [0.718, 7.382, 20.121], [7.728, 0.657, 18.631], [7.728, 1.077, 23.885], [9.479, 7.469, 23.459], [0.728, 8.764, 23.835], [5.98, 7.471, 23.461], [4.204, 7.313, 19.606], [7.723, 8.762, 23.836], [9.397, 1.91, 18.007], [6.023, 3.39, 16.352], [9.254, 3.502, 16.328], [9.182, 8.058, 16.545], [4.231, 2.76, 15.905], [6.098, 9.86, 18.353], [2.729, 9.247, 14.404], [0.934, 9.555, 14.974], [3.074, 5.215, 16.142], [2.284, 4.474, 18.302], [9.383, 4.757, 15.101], [2.569, 3.494, 16.578], [9.654, 6.524, 14.47], [6.76, 6.424, 14.329], [5.53, 7.798, 14.195], [4.467, 9.208, 15.179], [0.095, 8.001, 15.315], [6.082, 1.928, 17.961], [2.594, 1.978, 17.997], [0.824, 0.138, 16.417], [10.339, 10.462, 13.739], [9.858, 4.503, 18.069], [5.602, 0.046, 14.276], [7.62, 4.258, 17.323], [0.791, 3.121, 16.069]]}, "structure_after_r2SCAN": {"cell_angstrom": [10.5, 10.5, 29.0], "elements": "O Si O O O O Si O O O Si O O O Si O O Si O Si O Si O O O Si O Si Si O Si Si O O O O Si O O O O O Si O O O O O Si Si Si Si O O O O O O O O Si O O Si Si Si O O Si O Si O O Hf O Hf Hf Hf Hf O Hf O Hf Hf O O Hf O Hf O Hf O Hf O O Hf O O O Hf O Hf O O O O O O O O O O Hf O O O O O O O O O O O Hf Hf Hf O Hf O O Hf O O O O Hf O Hf O Hf O O O Ta Ta Li O O O Ta O O O Ta Li Ta O Ta O O O O O O O O O", "tags": "010100001001101001000101011101000010001111011110110101011011111010010011112211221221121212112222111112212221122121222111122212211112121112222121111111111111111111111111", "positions_angstrom": [[2.121, 7.28, 5.115], [6.772, 9.128, 9.672], [10.264, 1.556, 7.85], [5.384, 3.99, 10.894], [2.691, 8.242, 7.604], [8.355, 8.876, 6.67], [4.831, 10.38, 5.999], [0.05, 10.174, 5.889], [6.901, 0.782, 12.178], [6.27, 8.581, 8.237], [0.687, 0.964, 6.626], [3.07, 8.84, 11.168], [1.341, 2.574, 9.857], [10.127, 7.461, 5.486], [1.716, 8.008, 11.242], [0.096, 8.623, 7.902], [5.405, 4.219, 6.265], [5.037, 5.377, 10.074], [1.073, 3.748, 7.455], [0.381, 2.865, 8.609], [3.674, 9.359, 5.42], [8.9, 3.863, 10.559], [3.021, 3.514, 5.592], [7.814, 8.062, 10.351], [0.8, 4.905, 5.131], [5.371, 4.093, 12.551], [6.62, 4.871, 13.166], [5.528, 1.014, 13.01], [0.868, 6.426, 5.699], [5.924, 6.484, 10.859], [1.425, 3.586, 5.88], [3.498, 0.993, 8.221], [4.831, 1.484, 5.525], [4.603, 10.494, 7.591], [7.439, 0.12, 9.633], [6.742, 6.724, 6.508], [9.913, 8.779, 6.44], [4.023, 2.496, 7.823], [3.413, 0.58, 9.762], [2.009, 3.956, 11.992], [9.358, 0.538, 11.266], [7.765, 7.08, 12.795], [6.857, 8.356, 6.752], [3.453, 5.611, 10.388], [1.92, 6.682, 12.197], [9.647, 3.792, 9.126], [8.322, 5.363, 10.769], [1.055, 6.288, 7.317], [2.83, 5.347, 11.883], [7.497, 6.71, 11.233], [1.317, 7.613, 8.207], [0.101, 0.101, 12.16], [0.813, 2.128, 5.476], [1.168, 1.344, 12.105], [2.126, 0.716, 7.369], [5.291, 2.613, 13.219], [4.244, 0.49, 12.167], [6.137, 9.443, 5.756], [7.838, 2.629, 10.584], [1.312, 7.417, 9.796], [4.05, 10.068, 10.869], [10.036, 3.454, 11.662], [4.065, 5.058, 12.899], [5.452, 5.758, 6.878], [7.86, 1.04, 10.907], [3.242, 7.932, 6.087], [4.287, 6.706, 6.271], [5.425, 9.339, 10.517], [4.372, 2.923, 6.28], [5.309, 5.519, 8.485], [1.019, 2.826, 11.438], [0.623, 9.097, 11.784], [4.09, 2.122, 19.956], [7.643, 6.103, 18.558], [2.248, 3.591, 21.937], [3.998, 5.005, 22.423], [3.947, 6.442, 17.712], [9.287, 3.354, 19.805], [3.997, 10.252, 22.436], [5.752, 6.117, 22.143], [5.752, 8.512, 19.804], [9.246, 3.587, 21.941], [0.497, 5.002, 22.423], [2.296, 8.592, 19.823], [2.053, 7.248, 18.178], [2.247, 0.865, 22.14], [9.259, 8.676, 19.863], [3.996, 8.878, 23.908], [0.473, 0.715, 18.492], [7.494, 3.63, 23.896], [4.052, 0.629, 18.464], [4.939, 4.47, 18.028], [9.248, 2.336, 23.525], [2.247, 8.839, 21.953], [3.994, 3.633, 23.894], [0.499, 10.25, 22.436], [7.45, 2.719, 15.725], [7.56, 7.525, 20.095], [9.331, 7.228, 18.243], [0.541, 6.092, 18.776], [2.235, 10.09, 18.495], [7.5, 5.003, 22.426], [0.497, 6.437, 23.954], [7.58, 10.059, 20.32], [3.998, 1.194, 23.953], [5.745, 3.592, 21.939], [5.745, 8.84, 21.953], [0.435, 4.776, 20.343], [7.494, 4.807, 20.144], [0.498, 1.193, 23.955], [0.5, 3.631, 23.894], [9.16, 10.003, 18.273], [2.248, 7.584, 23.532], [3.976, 4.628, 20.36], [7.503, 6.436, 23.956], [9.247, 0.86, 22.145], [5.75, 0.865, 22.142], [5.957, 7.026, 18.217], [5.679, 5.2, 15.532], [4.053, 10.619, 16.52], [0.4, 10.05, 20.238], [9.249, 6.115, 22.138], [9.246, 8.836, 21.952], [3.998, 6.438, 23.952], [5.629, 3.458, 19.755], [7.496, 10.25, 22.438], [5.748, 2.341, 23.524], [7.705, 7.158, 15.587], [2.384, 3.304, 19.896], [7.491, 2.272, 20.048], [0.522, 2.243, 19.888], [2.248, 2.341, 23.522], [4.048, 9.917, 20.258], [2.246, 6.117, 22.138], [4.181, 7.966, 16.506], [0.501, 7.511, 20.189], [7.499, 0.798, 18.698], [7.498, 1.191, 23.958], [9.249, 7.583, 23.532], [0.498, 8.878, 23.908], [5.75, 7.586, 23.534], [4.0, 7.453, 19.661], [7.493, 8.877, 23.91], [9.168, 2.055, 18.08], [5.8, 3.556, 16.421], [9.032, 3.665, 16.432], [8.918, 8.24, 16.623], [4.017, 2.914, 15.954], [5.876, 9.995, 18.418], [2.557, 9.37, 14.476], [0.765, 9.67, 15.068], [2.849, 5.363, 16.227], [2.032, 4.587, 18.375], [9.179, 4.952, 15.246], [2.35, 3.637, 16.648], [9.433, 6.712, 14.605], [6.56, 6.544, 14.31], [5.286, 7.882, 14.156], [4.307, 9.336, 15.211], [-0.081, 8.14, 15.475], [5.859, 2.069, 18.029], [2.4, 2.114, 18.057], [0.611, 0.31, 16.469], [10.215, 10.48, 13.735], [9.624, 4.645, 18.168], [5.531, 0.132, 14.354], [7.385, 4.39, 17.438], [0.567, 3.257, 16.155]]}, "run_times": ["melt and quench of 2 cells with the learned potential PET-MAD, 64 runs (168 atoms): 2,199 to 11,601 s each on 4 vCPUs (AMD EPYC, Intel Xeon).", "r²SCAN relaxation, 127 runs (168 atoms): 124 to 690 s each on 16 vCPUs (AMD EPYC, Intel Xeon).", "HSE06 single point, 4 runs (168 atoms): 436 to 1,161 s each on 16 vCPUs (AMD EPYC, Intel Xeon)."]}